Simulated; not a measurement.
{"formula": "AgAlO2", "space_group": "R-3m", "property": "Seebeck coefficient against doping and temperature", "of": {"carriers": "electrons"}, "method": {"name": "Boltzmann equation at a constant relaxation time, on r²SCAN's bands with spin–orbit coupling", "program": "The DFT code and BoltzTraP2 26.3.1", "known_error": "In our only tests with gaps over 1 eV in r²SCAN, on three oxides and TiCoSb, whose gaps reach 2.2 eV, it fell short of all 14 measured coefficients, typically by a third."}, "notes": ["BoltzTraP2 interpolated the bands from 522 k-points that symmetry leaves distinct, and misses further points near the edges by about 1 meV.", "Each mass is that of one parabolic band with as many electrons and the same conductivity or Seebeck coefficient.", "The values without an axis are for grains of all orientations side by side.", "While one sign of carrier conducts, the coefficient depends on how the relaxation time changes with energy, and not on its length. The second set of values has scattering in proportion to the density of states, which in doped crystals missed measurements by more, nearly always falling short, and sometimes had the wrong sign.", "The highest power factor is sought among the dopings of 10¹⁷ to 10²¹ per cm³ that give the coefficient the carriers' own sign, and leave the Fermi level within 0.5 eV of the gap.", "Doping only moves the Fermi level in the static crystal's bands, which is crude at 10²¹ per cm³. Phonon drag and polarons are left out, and whether the crystal can be so doped or so heated isn't calculated.", "The remaining notes are on the crystal's structure and ground state.", "r²SCAN puts Cu's and Ag's filled d levels too high, so such a compound's gap is typically 0.8 to 1.5 eV too narrow, and can close."], "structure": {"cell": {"a": 2.88, "c": 18.39}, "sites": [["Ag", "3a", 0, 0, 0], ["Al", "3b", 0, 0, 0.5], ["O", "6c", 0, 0, 0.1148]], "relaxed_in": "r²SCAN", "starting_structure": "a calculated one from the Materials Cloud three-dimensional crystals database, as copied in the data set Massive Atomic Diversity"}, "values": {"net_doping_per_cm3": [1e+18, 1e+19, 1e+20, 1e+21], "seebeck_coefficient_microvolt_per_K": {"300 K": [-439, -246, -90, -25], "600 K": [-533, -337, -157, -49], "900 K": [-590, -393, -206, -72]}, "seebeck_coefficient_with_scattering_by_density_of_states_microvolt_per_K": {"300 K": [-385, -197, -56, -7], "600 K": [-477, -282, -108, -14], "900 K": [-530, -333, -148, -24]}, "seebeck_coefficient_by_axis_microvolt_per_K": {"a": {"300 K": [-436, -243, -86, -22], "600 K": [-527, -331, -151, -44], "900 K": [-583, -386, -198, -67]}, "c": {"300 K": [-440, -248, -91, -26], "600 K": [-536, -340, -160, -51], "900 K": [-594, -397, -209, -74]}}, "conductivity_over_relaxation_time_1e18_per_ohm_m_s": {"300 K": [0.052, 0.52, 4.9, 38], "600 K": [0.05, 0.49, 4.7, 37], "900 K": [0.047, 0.47, 4.5, 36]}, "conductivity_over_relaxation_time_by_axis_1e18_per_ohm_m_s": {"a": {"300 K": [0.026, 0.26, 2.4, 16], "600 K": [0.024, 0.24, 2.2, 16], "900 K": [0.022, 0.22, 2.1, 15]}, "c": {"300 K": [0.1, 1.0, 10, 82], "600 K": [0.1, 1.0, 9.7, 81], "900 K": [0.096, 0.96, 9.4, 79]}}, "fermi_level_above_the_conduction_band_bottom_eV": {"300 K": [-0.07, 0.0, 0.11, 0.45], "600 K": [-0.19, -0.07, 0.09, 0.44], "900 K": [-0.34, -0.16, 0.05, 0.42]}, "conductivity_mass_in_electron_masses": {"300 K": [0.54, 0.54, 0.57, 0.74], "600 K": [0.57, 0.57, 0.59, 0.76], "900 K": [0.6, 0.6, 0.62, 0.78]}, "seebeck_mass_in_electron_masses": {"300 K": [0.65, 0.66, 0.68, 0.82], "600 K": [0.68, 0.68, 0.7, 0.82], "900 K": [0.71, 0.71, 0.72, 0.83]}, "highest_power_factor_over_relaxation_time_1e10_W_per_m_K2_s": {"300 K": 4.2, "600 K": 12, "900 K": 22}, "doping_at_that_power_factor_per_cm3": {"300 K": 5e+19, "600 K": 2e+20, "900 K": 3e+20}, "seebeck_coefficient_at_that_power_factor_microvolt_per_K": {"300 K": -131, "600 K": -127, "900 K": -130}, "gap_of_these_bands_eV": 1.85}, "ground_state": {"method": "r²SCAN", "program": "dft", "energy_above_hull_meV_per_atom": 0, "magnetic_order": "none"}, "notes_on_the_results": {"notes": ["The bands have a gap of 1.85 eV, against a gap of 1.86 eV without spin–orbit coupling.", "Within 0.3 eV of their bottom, the conduction bands have minima at Γ (one valley)."]}, "run_times": {"this_property": ["r²SCAN+SOC single point with band energies, 2 runs (4 atoms, 256 k-points): 20 s (bands at 111 k-points) and 28 s (bands at 186 k-points) on 4 vCPUs.", "r²SCAN+SOC single point with band energies (4 atoms, 256 k-points, bands at 265 k-points): 5 s on 16 vCPUs (AMD EPYC).", "BoltzTraP2, band interpolation and Boltzmann transport (4 atoms, 3 bands, 522 irreducible k-points): 13 s on 4 vCPUs (Intel Xeon).", "BoltzTraP2, band interpolation and search for valleys (4 atoms, 3 bands, 522 irreducible k-points): 8 s on 4 vCPUs (Intel Xeon).", "Together these used 5.9 vCPU-minutes."]}}